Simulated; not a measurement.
{"formula": "BaAu2O4", "space_group": "I4_1/a", "property": "point defect", "of": {"defect": "Ba on Au's site"}, "method": {"name": "HSE06 supercell at one k-point, with the atoms held where r²SCAN left them after a search in PBEsol, and corrected for its size", "program": "VASP 6.6.1, with our DFT code for the band gap and the permittivities, and pydefect 0.10.1 for the correction", "known_error": "This sort of defect wasn't checked systematically, but donors' levels deeper than 0.1 eV were 0.3 eV from measured ones on average, and anion vacancies' 0.5 eV."}, "notes": ["Charges from +1 to −1 were calculated, in a supercell of 70 atoms whose images lie 10.3 Å apart. There, at one mean-value k-point, away from Γ, VASP relaxed seven defect structures with PBEsol, and then, with r²SCAN, the best at each charge that the defect held. A relaxation stops, often at its first step in the second functional, once it is predicted to gain under 4 meV more in the first or 8 meV in the second, and that gain is counted. One that runs out of steps may have up to 50 meV left. The size correction (after Kumagai and Oba) uses a static permittivity of 9.5 to 11.4 by axis.", "Only the nearest neighbours are listed, so longer bonds may be left out.", "The remaining notes are on the crystal's structure and ground state.", "In our tests on compounds of Rh, Ir, Pd, Pt or Au with oxygen or a halogen, the gap in r²SCAN was typically 30 to 50% narrower than HSE06's, which may itself be too wide."], "caution": "Some of these results are doubtful; see the notes after them.", "values": {"host_band_gap_eV": 3.1, "stable_charges": [0, -1], "transition_levels": [{"charges": "0/-1", "above_valence_band_eV": 1.0, "below_conduction_band_eV": 2.1}]}, "structure": {"origin_choice": 2, "cell": {"a": 6.472, "c": 10.27}, "sites": [["Ba", "4a", 0, 0.25, 0.125], ["Au", "8d", 0, 0, 0.5], ["O", "16f", 0.1491, 0.0153, 0.3291]], "relaxed_in": "r²SCAN", "starting_structure": "a measured one from the Crystallography Open Database"}, "ground_state": {"method": "r²SCAN", "program": "our DFT code", "energy_above_hull_meV_per_atom": 0, "magnetic_order": "none"}, "notes_on_the_results": {"notes": ["VASP then ran HSE06 on three of the defect's structures and on the perfect cell, with the atoms held. Those are the states that were stable in r²SCAN or might become so, and the hybrid hasn't tested any other charge. The valence-band top is the perfect cell's highest level, moved by r²SCAN's step from its k-point to the true top, and the gap of 3.1 eV is HSE06's by our DFT code. These values leave out spin–orbit coupling, which narrows the ground state's gap by 0.09 eV.", "As the Fermi level rises through the gap, the defect's charge goes from 0 to −1. (0/−1) lies 1.00 eV above the valence-band top and 2.10 eV below the conduction-band bottom. No positive state was found to be stable in the gap.", "Counting from the valence-band top, the study from r²SCAN's energies, in the same gap, has (0/−1) at 1.35 eV.", "At a charge of −1, it has 5 O at 2.48 to 2.95 Å, where Au had 4 O at 2.01 Å. At a charge of 0, with one unpaired electron and 80% of the atoms' spin on two O, it has 4 O at 2.40 to 2.51 Å, where Au had 4 O at 2.01 Å.", "HSE06 often makes so wide a gap too narrow, by a few tenths of an eV or, in the widest, by over 2 eV, so levels may lie further from one edge or both than is given, and one just inside the true gap may be missed."]}, "run_times": {"this_property": ["Our DFT code, r²SCAN single point (14 atoms, 4×4×4 k-mesh): 10 s on 4 vCPUs (AMD EPYC).", "Our DFT code, HSE06 single point with band energies (14 atoms, 4×4×4 k-mesh, bands at 2 k-points): 59 s on 16 vCPUs (AMD EPYC).", "Our DFT code, r²SCAN single point with band energies (14 atoms, 5×5×5 k-mesh, bands at 4 k-points): 13 s on 4 vCPUs (AMD EPYC).", "Our DFT code, r²SCAN DFPT Γ-point phonons, permittivity and Born charges with their ground state (14 atoms, 75 k-points, further k-points of its own for the field's response): 1.7 min on 4 vCPUs (Intel Xeon Platinum 8375C).", "pydefect, finite-size charge corrections, 15 runs: 2 to 3 s each on 4 vCPUs (AMD EPYC), summing to 35 s.", "Its runs, timed or not, include those on the perfect crystal, and the semilocal search for the defect's structures."]}}